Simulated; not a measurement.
{"what": "The least recoil energy that knocks OH off a surface, as in sputtering and in the ion step of plasma atomic layer etching", "surface": "hydroxylated wurtzite ZnO(0001), with 5.6 bridging OH per nm²", "kick": "It's given to the group OH, led by its O, along the outward normal. All its atoms get the same velocity, whereas a real collision usually hits one. Of a recoil of the O alone, only 94% would be the motion of the group as a whole, so its threshold could be quite different.", "series": "Other records change the material, its ending, the modifier, its coverage, the kicked atoms or the angle.", "method": "Born–Oppenheimer molecular dynamics in plane-wave PAW DFT, with r²SCAN in VASP, a cutoff of 400 eV and no dipole correction. It has Γ alone, Gaussian smearing of 0.08 eV, whose free energy it follows, and the PAW files H, O and Zn.", "search": "The kicked atoms are given one common velocity, and the rest start still, at 0 K. Velocity Verlet moves them on VASP's forces, with no thermostat and a time step that keeps each move under about 0.1 Å. As bonds stretch, the electrons are solved again from spin-polarised starts, and a lower state is taken. A trial near the threshold then goes back to about where that state became the lower. The energy that it still gains is added to the outward motion of the kicked atoms and their ligands. A trial ends once the leading atom has turned back, or has come clear, with whatever it carries, by 2.5 Å more than the covalent radii's sum and at least 4 Å, or by 0.8 Å less once it's over the whole slab and pulled by under 0.2 eV/Å. One that does neither in 1.6 ps or 700 steps, or that nears the slab's next image, counts as not leaving. One that is clear counts as leaving if it has energy to spare. That is its kinetic energy along the normal, less the binding that remains and the numerical drift of the total energy, of which a hot molecule, or one with atoms that weren't kicked, is charged only its rise's share. The binding comes from the slab and the fragment calculated apart, each neutral and as it stands. Kicks are tried until one that takes it off and one that doesn't lie within 6%. That assumes that a stronger kick never does less, which can fail where the atom runs into others or can take them with it. Where that seemed likely, a weaker kick was tried too.", "limits": "This is one site and one direction, and counts only the first flight. What leaves is taken to be neutral, and the electrons stay in their lowest state that was found. Their total spin is free to change, which a real flight may be too quick for, and would then cost more. There are no vibrations, which would spread the threshold, and no spin–orbit coupling, which would lower it for a heavy open-shell atom. It isn't the ion energy at which sputtering begins, since an ion passes on only part of its energy, and that has to be turned outwards.", "check_against_measurements": "Three thresholds in r²SCAN were checked against electron-beam damage. A threshold's largest part is the energy to free an atom, which was checked by 24 elements' cohesive energies, without zero-point or spin–orbit terms. In r²SCAN those are a mean of 0.36 eV (6%) off, and the differences between elements 0.51 eV (25%), of which 94% have the right sign. The three thresholds meet the marks that were set beforehand, and those differences miss theirs, of 20%. Neither check has a surface of this sort, so it's unchecked.", "slab": "Zn₄₈H₁₂O₅₄, over 108 Å². The slab was cut from the bulk crystal, with 4 bilayers, of which the lowest 2 are held. It has one OH for every two top Zn, at places that were sought with the learned potential PET-MAD and ranked in r²SCAN+rVV10. Its back has H on half of the O, which fills its bands. The slab is undoped, so the field of the crystal's spontaneous polarisation isn't screened by carriers. Its lattice is r²SCAN+rVV10's, from our DFT code. Its free atoms were relaxed in r²SCAN in VASP, to a largest force of 0.02 eV/Å.", "the_kicked_atoms": {"about": "In r²SCAN, before the kick. Bonds are judged by distance, up to 1.25 times the covalent radii's sum, but none is counted between a compound's cations, and only one for an H on a non-metal. Bader's charges scatter by about 0.1 e between like atoms.", "kicked_mass_Da": 17.0, "depth_of_the_O_under_the_highest_atom_Å": 0.96, "bonds_to_the_rest_Å": {"O–Zn": [2.1, 2.19, 2.21]}, "bonds_within_the_group_Å": {"O–H": [0.96]}, "Bader_charges_e": {"the_kicked_O": -1.32, "the_whole_group": -0.7, "mean_of_the_atoms_that_hold_it": {"Zn": 1.31}}, "the_slab's_gap_on_these_k_points_eV": 1.56}, "trials_in_r²SCAN": [{"kick_eV": 4.264, "outcome": "OH comes clear, but would fall back", "after_fs": 74, "steps_calculated": 50, "highest_rise_of_the_group's_centre_Å": 3.07, "kinetic_energy_along_the_normal_eV": 0.65, "binding_that_remains_eV": 0.57, "spare_eV": -0.03, "gained_by_changes_of_spin_state_eV": 0.03, "drift_of_the_total_energy_%_of_the_kick": 2.5}, {"kick_eV": 4.499, "outcome": "OH leaves", "after_fs": 64, "steps_calculated": 44, "highest_rise_of_the_group's_centre_Å": 2.95, "kinetic_energy_along_the_normal_eV": 0.88, "binding_that_remains_eV": 0.64, "spare_eV": 0.14, "gained_by_changes_of_spin_state_eV": 0.03, "drift_of_the_total_energy_%_of_the_kick": 2.4}, {"kick_eV": 4.823, "outcome": "OH leaves", "after_fs": 59, "steps_calculated": 41, "highest_rise_of_the_group's_centre_Å": 2.98, "kinetic_energy_along_the_normal_eV": 1.18, "binding_that_remains_eV": 0.67, "spare_eV": 0.4, "gained_by_changes_of_spin_state_eV": 0.03, "drift_of_the_total_energy_%_of_the_kick": 2.4}, {"kick_eV": 6.323, "outcome": "OH leaves", "after_fs": 50, "steps_calculated": 37, "highest_rise_of_the_group's_centre_Å": 3.23, "kinetic_energy_along_the_normal_eV": 2.55, "binding_that_remains_eV": 0.69, "spare_eV": 1.78, "gained_by_changes_of_spin_state_eV": 0.01, "drift_of_the_total_energy_%_of_the_kick": 1.3}], "the_slowest_flight_that_left": {"about": "In r²SCAN, after the kick of 4.499 eV. The rise, the kinetic energy and the pull are along the normal, for the centre of mass of the kicked atoms with any ligands that hung on them, less any that have broken away. Their moment is that within the PAW spheres, which hold only part of it.", "columns": ["fs", "rise_Å", "kinetic_energy_eV", "the_cell's_potential_energy_eV", "pull_back_eV_per_Å", "moment_μB"], "rows": [[7.74, 0.54, 3.8, 0.72, 2.06, 0.0], [16.45, 1.06, 2.68, 1.75, 1.99, 0.0], [25.45, 1.52, 1.91, 2.41, 1.39, 0.0], [37.45, 2.03, 1.32, 2.97, 0.96, 0.0], [50.95, 2.51, 1.02, 3.01, 0.45, 0.34]], "hardest_pull_eV_per_Å": 2.18, "at_a_rise_of_Å": 0.63, "as_OH_comes_clear": {"angle_from_the_normal_deg": 2, "kinetic_energy_of_its_sideways_motion_eV": 0.0, "kinetic_energy_of_its_rotation_and_vibration_eV": 0.06, "kinetic_energy_of_the_slab_eV": 0.44, "largest_move_of_an_atom_of_the_slab_Å": 0.31}}, "tests_of_the_method": {"The frozen removal energy in r²SCAN on a shifted 2×2 mesh": {"eV": 4.58, "difference_eV": 0.28, "difference_%": 6.5}}, "structure": {"about": "In Å, with atoms counted from 0.", "cell": [[11.174, 0.0, 0.0], [-5.587, 9.677, 0.0], [0.0, 0.0, 25.7]], "symbols": ["H", "H", "H", "H", "H", "H", "O", "O", "O", "O", "O", "O", "O", "O", "O", "O", "O", "O", "Zn", "Zn", "Zn", "Zn", "Zn", "Zn", "Zn", "Zn", "Zn", "Zn", "Zn", "Zn", "O", "O", "O", "O", "O", "O", "O", "O", "O", "O", "O", "O", "Zn", "Zn", "Zn", "Zn", "Zn", "Zn", "Zn", "Zn", "Zn", "Zn", "Zn", "Zn", "O", "O", "O", "O", "O", "O", "O", "O", "O", "O", "O", "O", "Zn", "Zn", "Zn", "Zn", "Zn", "Zn", "Zn", "Zn", "Zn", "Zn", "Zn", "Zn", "O", "O", "O", "O", "O", "O", "O", "O", "O", "O", "O", "O", "Zn", "Zn", "Zn", "Zn", "Zn", "Zn", "Zn", "Zn", "Zn", "Zn", "Zn", "Zn", "O", "O", "O", "O", "O", "O", "H", "H", "H", "H", "H", "H"], "positions": [[0.863, 1.576, 2.0], [0.863, 8.027, 2.0], [6.45, 4.802, 2.0], [0.863, 4.802, 2.0], [6.45, 1.576, 2.0], [6.45, 8.027, 2.0], [0.86, 1.577, 2.964], [0.86, 8.028, 2.964], [6.447, 4.803, 2.964], [0.86, 4.803, 2.964], [6.447, 1.577, 2.964], [6.447, 8.029, 2.964], [-1.915, 9.648, 2.997], [3.672, 6.423, 2.997], [9.259, 3.197, 2.997], [3.672, 3.197, 2.997], [3.672, 9.648, 2.997], [-1.915, 6.423, 2.997], [-3.688, 9.642, 3.626], [1.898, 6.416, 3.626], [7.486, 3.19, 3.626], [1.898, 3.19, 3.626], [1.898, 9.642, 3.626], [-3.688, 6.416, 3.626], [-1.112, 8.036, 3.592], [4.475, 4.81, 3.592], [10.062, 1.585, 3.592], [4.475, 1.585, 3.592], [4.475, 8.036, 3.592], [-1.112, 4.81, 3.592], [-3.836, 9.63, 5.559], [1.752, 6.405, 5.559], [7.339, 3.179, 5.559], [1.752, 3.179, 5.559], [1.752, 9.63, 5.559], [7.339, 6.405, 5.559], [-0.981, 8.038, 5.586], [4.606, 4.812, 5.586], [10.193, 1.587, 5.586], [4.606, 1.587, 5.586], [4.606, 8.038, 5.586], [-0.981, 4.812, 5.586], [0.864, 1.565, 6.272], [0.864, 8.016, 6.272], [6.451, 4.79, 6.272], [0.864, 4.791, 6.272], [6.451, 1.565, 6.272], [6.451, 8.016, 6.272], [-1.949, 9.651, 6.166], [3.638, 6.425, 6.166], [9.225, 3.2, 6.166], [3.638, 3.2, 6.166], [3.638, 9.651, 6.166], [-1.949, 6.425, 6.166], [0.888, 1.566, 8.24], [0.89, 8.025, 8.238], [6.473, 4.793, 8.241], [0.885, 4.793, 8.24], [6.476, 1.566, 8.24], [6.478, 8.025, 8.238], [-2.002, 9.638, 8.139], [3.575, 6.419, 8.139], [9.167, 3.189, 8.136], [3.58, 3.19, 8.136], [3.585, 9.637, 8.138], [-2.012, 6.419, 8.139], [-3.802, 9.632, 8.989], [1.764, 6.411, 8.987], [7.37, 3.176, 8.983], [1.783, 3.176, 8.982], [1.786, 9.631, 8.988], [7.351, 6.411, 8.988], [-1.023, 8.025, 8.698], [4.551, 4.806, 8.691], [10.142, 1.578, 8.693], [4.556, 1.578, 8.693], [4.565, 8.024, 8.697], [-1.036, 4.806, 8.691], [-3.784, 9.645, 11.004], [1.806, 6.412, 10.999], [7.372, 3.187, 11.0], [1.785, 3.188, 10.998], [1.802, 9.644, 11.003], [7.392, 6.412, 11.001], [-1.031, 8.033, 10.632], [4.54, 4.8, 10.626], [10.121, 1.583, 10.626], [4.534, 1.586, 10.627], [4.557, 8.033, 10.631], [-1.049, 4.798, 10.627], [0.661, 1.582, 11.621], [0.695, 8.027, 11.619], [6.259, 4.798, 11.622], [0.672, 4.798, 11.622], [6.249, 1.582, 11.621], [6.282, 8.028, 11.62], [-1.859, 9.645, 11.33], [3.732, 6.42, 11.326], [9.288, 3.191, 11.33], [3.701, 3.195, 11.33], [3.726, 9.643, 11.33], [-1.856, 6.419, 11.326], [-0.303, 9.651, 12.75], [5.291, 6.416, 12.745], [-0.32, 3.192, 12.746], [-0.295, 6.416, 12.744], [5.265, 3.196, 12.748], [5.28, 9.647, 12.749], [-0.44, 9.656, 13.704], [5.154, 6.41, 13.7], [-0.447, 3.186, 13.702], [-0.432, 6.409, 13.698], [5.137, 3.197, 13.703], [5.142, 9.646, 13.704]], "held_atoms": [0, 1, 2, 3, 4, 5, 6, 7, 8, 9, 10, 11, 12, 13, 14, 15, 16, 17, 18, 19, 20, 21, 22, 23, 24, 25, 26, 27, 28, 29, 30, 31, 32, 33, 34, 35, 36, 37, 38, 39, 40, 41, 42, 43, 44, 45, 46, 47, 48, 49, 50, 51, 52, 53], "kicked_atoms": [107, 113], "direction_of_the_kick": [0, 0, 1], "moves_of_over_0.2_Å_by_the_end_of_the_trial_at_4.499_eV": {"O 78": [-0.08, 0.0, 0.3], "O 103": [0.03, 0.2, 0.04], "O 104": [0.02, -0.2, 0.04], "O 107": [0.1, 0.01, 3.03], "H 113": [-0.68, 0.09, 1.75]}}, "run_times": ["r²SCAN relaxation in VASP (114 atoms): 954 s on 32 vCPUs (AMD EPYC).", "single point in VASP (r²SCAN), 8 runs (112 to 114 atoms): 135 to 591 s each on 32 vCPUs (AMD EPYC, Intel Xeon).", "single points of a free atom or molecule in VASP, in several spin states (r²SCAN), 5 runs (2 atoms): 29 to 88 s each on 16 vCPUs (AMD EPYC, Intel Xeon).", "a leg of a r²SCAN trajectory in VASP, 8 runs (114 atoms): 2,210 to 5,280 s each on 32 vCPUs (AMD EPYC, Intel Xeon).", "single points in VASP (r²SCAN, r²SCAN+rVV10, PBEsol, RPBE), 2 runs (112 to 114 atoms): 260 to 894 s each on 32 vCPUs (AMD EPYC).", "single points of a free atom or molecule in VASP, in several spin states (r²SCAN, r²SCAN+rVV10, PBEsol, RPBE) (2 atoms): 58 s on 16 vCPUs (Intel Xeon).", "r²SCAN single point in VASP, with Bader's charges by critic2 (114 atoms): 136 s on 32 vCPUs (Intel Xeon).", "single points in VASP (r²SCAN, HSE06), 2 runs (112 to 114 atoms): 935 to 3,199 s each on 32 vCPUs (AMD EPYC).", "single points of a free atom or molecule in VASP, in several spin states (r²SCAN, HSE06) (2 atoms): 63 s on 16 vCPUs (AMD EPYC)."]}